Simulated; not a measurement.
{"formula": "Na3Sb", "space_group": "P6_3/mmc", "property": "relaxed structure and ground state", "method": {"name": "r²SCAN", "program": "dft", "spin_orbit_shift_from": {"band gap": "r²SCAN+SOC", "formation energy": "r²SCAN+SOC"}, "in_general": "The crystal is relaxed with density functional theory in a plane-wave PAW code, using r²SCAN, a meta-GGA functional, with spin. DFT starts from a learned potential's guess (PET-MAD or PET-OMat) where that lies near the starting structure, and from the starting structure too where the guess goes far. A few collinear magnetic orders are tried wherever a moment survives, and the relaxation keeps the starting symmetry unless such an order lowers it. All this is at 0 K, for perfectly ordered crystals, without zero-point energy, spin–orbit coupling, a Hubbard U or long-range dispersion forces."}, "values": {"volume_Å3_per_atom": 29.15, "density_g_per_cm3": 2.72, "formation_energy_eV_per_atom": -0.577, "cohesive_energy_eV_per_atom": 2.02, "band_gap_eV": 0.98, "least_direct_gap_eV": 0.98, "formation_energy_with_spin_orbit_eV_per_atom": -0.576, "band_gap_with_spin_orbit_eV": 0.81, "magnetic_order": "none"}, "structure": {"cell": {"a": 5.33, "c": 9.48}, "sites": [["Na", "2b", 0, 0, 0.25], ["Na", "4f", "1/3", "2/3", 0.5831], ["Sb", "2c", "1/3", "2/3", 0.25]], "relaxed_in": "r²SCAN", "starting_structure": "a measured one from the Crystallography Open Database", "before_relaxation": {"space_group": "P6_3/mmc", "cell": {"a": 5.355, "c": 9.496}, "sites": [["Na", "2b", 0, 0, 0.25], ["Na", "4f", "1/3", "2/3", 0.583], ["Sb", "2c", "1/3", "2/3", 0.25]]}}, "measured": ["Measured at an unlisted temperature: a = 5.355 Å and c = 9.496 Å (Zeitschrift für Physikalische Chemie, Abteilung B: Chemie der Elementarprozesse, Aufbau der Materie 37, 323, 1937; COD 1010292). Cells that old were often given in kX units, and so may be 0.2% too short. The relaxed volume is 1.1% smaller. In the measured cell, the relaxed fractional coordinates put every atom within 0.01 Å of its measured place."], "notes_on_the_results": {"notes": ["Relaxed Na₃Sb: space group P6_3/mmc, 8 atoms in the primitive cell, 29.15 Å³ per atom, 2.72 g/cm³", "Neighbours: Na1 has 3 Sb at 3.08 Å and 6 Na at 3.46 Å. Na2 has 4 Sb (1 at 3.16 and 3 at 3.46 Å) and 7 Na (1 at 3.16 and 6 at 3.46 Å). Sb has 11 Na (3 at 3.08, 2 at 3.16 and 6 at 3.46 Å).", "Formation energy: −0.577 eV per atom, from bcc Na (space group Im-3m) and rhombohedral Sb (space group R-3m).", "Magnetism: no moments survive from a start with parallel spins.", "Band gap (r²SCAN): 0.98 eV, direct, at Γ.", "Band gap in r²SCAN, with spin–orbit coupling: 0.81 eV, against 0.98 eV without it. With it the gap is direct, or nearly so.", "In r²SCAN the coupling hardly changes the formation energy, though the value then rounds to −0.576."]}, "run_times": {"this_calculation": ["r²SCAN single point, 3 runs (8 atoms): from 7 s (196 k-points) to 9 s (75 k-points) on 4 vCPUs (Intel Xeon), summing to 25 s.", "r²SCAN relaxation (8 atoms, 108 k-points, 4 steps): 8 s on 4 vCPUs (Intel Xeon).", "r²SCAN single point with band energies, 2 runs (8 atoms, 144 k-points): 9 s (bands at 3 k-points) and 12 s (bands at 64 k-points) on 4 vCPUs (Intel Xeon).", "r²SCAN+SOC single point with band energies (8 atoms, 75 k-points, bands at 10 k-points): 25 s on 4 vCPUs (Intel Xeon).", "r²SCAN+SOC single point with band energies (8 atoms, 75 k-points, with a search for the band edges over many further k-points): 17 s on 16 vCPUs (Intel Xeon).", "Together these used 9.8 vCPU-minutes."]}}